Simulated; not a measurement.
{"material": "amorphous La₁O₀.₉₁N₀.₃₉ on SiGe", "family": "amorphous insulators on silicon, germanium and other cubic channels", "design": {"channel": "SiGe", "host": "La", "guest": null, "share": 0.4, "nitrogen": 0.3}, "what": "one periodic stack of amorphous La₁O₀.₉₁N₀.₃₉ and SiGe(001), with two interfaces", "formula": "La47Ge44N23O52Si44", "method": "A stack is periodic, with two abrupt interfaces on SiGe(001), and has no native oxide, interlayer, hydrogen or fixed charge. The insulator has just enough extra anions to take the electrons of the faces' cut bonds. The channel is an unstrained, ordered cell of eight atoms, and not a random alloy. The insulator was melted and quenched between the faces by the learned potential PET-MAD, with every mass set to 25 u, under restraints that keep the channel whole, its back bonds free of anions, the anions apart and the film unpolarised. Then r²SCAN relaxed it for up to about eight steps at one k-point, with the channel's inner planes held, and lined up the two sides by the potentials at their atoms. The insulator's edges are medians over 6 cells of the glass alone, which PET-MAD quenched and r²SCAN relaxed. They are from PBE0 with 1/ε∞ of exact exchange, in one snapshot of PET-MAD's zero-point and 300 K vibrations. The channel's edges are HSE06's at r²SCAN's lattice, with the valence edge raised as spin–orbit coupling raises r²SCAN's. The code is our DFT code, but for the channel's lattice and spin–orbit shift and the glass's ε∞, which are VASP's.", "check_against_measurements": {"summary": "This method failed its check, against internal photoemission from one group on 12 channels and photoemission from seven groups on silicon. Between channels, a change in the insulator's conduction edge over the channel's valence edge was 0.68 eV off (root mean square), where 0.5 was allowed and predicting no change gives 0.70. A change of insulator was 0.69 eV off for electrons, against 0.64, and 0.87 for holes, against 0.92. Without silica, both were about twice as far off as predicting no change. Against internal photoemission, the conduction edges of insulators other than silica lay 0.5 eV too low on silicon, on average, and 0.5 eV too high on germanium. Barriers for holes were 0.7 eV too high on average, and Al₂O₃'s and HfO₂'s on silicon 0.9 to 2.3 eV too high. Nine of the alloy channels weren't compared, SiGe among them. The channel's gap, which the barrier for electrons subtracts, is unchecked, as are the density, the permittivity and the bonds.", "properties": {}}, "caveats": ["The potential feels no long-range field, and it sets where the ions near the interface end up, and so the interface's dipole. Melting eight pairs again in r²SCAN moved their mean barriers by up to 0.7 eV, and the standard errors leave that out.", "A stack has a gap if r²SCAN gives it over 0.3 eV at its one k-point. The others are averaged in, and the mean is unsound if they are the majority.", "By our own rule, a cell is partly crystallised if its cations' strongest Bragg peak is over half a perfect crystal's. Glassy ones have 0.15 to 0.4 of it, and some lie between.", "The hybrid's gaps of these glasses can miss those of real films by about 2 eV either way. Silica's is 9.9 eV against a measured 8.9 (Afanas'ev and Stesmans, 2000)."], "this_stack": {"electron_barrier_ev": 0.46, "hole_barrier_ev": 1.46, "r2scan_gap_at_one_k_point_ev": 0.391}, "mean_of_all_stacks": {"electron_barrier_ev": null, "hole_barrier_ev": null, "percent_with_a_gap": 40.0}, "partly_crystallised": false, "strongest_bragg_peak_of_the_cations": 0.368, "mean_atom_of_the_channel_faces": {"bonds_to_insulator_anions": 1.875, "bonds_to_insulator_cations": 0.0, "bonds_along_the_face": 0.0, "share_with_under_four_bonds": 0.125}, "largest_force_left_ev_angstrom": 0.569, "quench_ps": 13.8, "structure_from_learned_potential": {"lattice_angstrom": [[11.106, 0.0, 0.0], [0.0, 11.106, 0.0], [0.0, 0.0, 34.309]], "sites_fractional": [["Si", 0.9815, 0.9873, 0.4038], ["Ge", 0.2619, 0.2868, 0.4106], ["Si", 0.0101, 0.4976, 0.4044], ["Ge", 0.2195, 0.6928, 0.418], ["Si", 0.5059, 0.0053, 0.4118], ["Ge", 0.7876, 0.2935, 0.4096], ["Si", 0.4893, 0.4838, 0.4011], ["Ge", 0.772, 0.774, 0.4021], ["Si", 0.1259, 0.3773, 0.3627], ["Ge", 0.3757, 0.1269, 0.3702], ["Si", 0.1275, 0.8673, 0.3711], ["Ge", 0.3755, 0.6307, 0.3669], ["Si", 0.6314, 0.3731, 0.3633], ["Ge", 0.8825, 0.1388, 0.3655], ["Si", 0.6198, 0.8855, 0.3662], ["Ge", 0.8872, 0.6246, 0.364], ["Si", 0.0081, 0.2513, 0.323], ["Ge", 0.2475, 0.9992, 0.3278], ["Si", 0.0092, 0.7537, 0.325], ["Ge", 0.2507, 0.5045, 0.3239], ["Si", 0.5034, 0.2461, 0.3256], ["Ge", 0.7496, 0.0081, 0.3253], ["Si", 0.503, 0.7536, 0.3255], ["Ge", 0.7492, 0.5049, 0.3238], ["Si", 0.1223, 0.125, 0.2833], ["Ge", 0.3778, 0.375, 0.2833], ["Si", 0.1223, 0.625, 0.2833], ["Ge", 0.3778, 0.875, 0.2833], ["Si", 0.6223, 0.125, 0.2833], ["Ge", 0.8778, 0.375, 0.2833], ["Si", 0.6223, 0.625, 0.2833], ["Ge", 0.8778, 0.875, 0.2833], ["Si", 0.0027, 0.0, 0.2428], ["Ge", 0.2472, 0.25, 0.2428], ["Si", 0.0027, 0.5, 0.2428], ["Ge", 0.2472, 0.75, 0.2428], ["Si", 0.5027, 0.0, 0.2428], ["Ge", 0.7472, 0.25, 0.2428], ["Si", 0.5027, 0.5, 0.2428], ["Ge", 0.7472, 0.75, 0.2428], ["Si", 0.1223, 0.375, 0.2023], ["Ge", 0.3778, 0.125, 0.2023], ["Si", 0.1223, 0.875, 0.2023], ["Ge", 0.3778, 0.625, 0.2023], ["Si", 0.6223, 0.375, 0.2023], ["Ge", 0.8778, 0.125, 0.2023], ["Si", 0.6223, 0.875, 0.2023], ["Ge", 0.8778, 0.625, 0.2023], ["Si", 0.0027, 0.25, 0.1619], ["Ge", 0.2472, 0.0, 0.1619], ["Si", 0.0027, 0.75, 0.1619], ["Ge", 0.2472, 0.5, 0.1619], ["Si", 0.5027, 0.25, 0.1619], ["Ge", 0.7472, 0.0, 0.1619], ["Si", 0.5027, 0.75, 0.1619], ["Ge", 0.7472, 0.5, 0.1619], ["Si", 0.1223, 0.125, 0.1214], ["Ge", 0.3778, 0.375, 0.1214], ["Si", 0.1223, 0.625, 0.1214], ["Ge", 0.3778, 0.875, 0.1214], ["Si", 0.6223, 0.125, 0.1214], ["Ge", 0.8778, 0.375, 0.1214], ["Si", 0.6223, 0.625, 0.1214], ["Ge", 0.8778, 0.875, 0.1214], ["Si", 0.0066, 0.9971, 0.0794], ["Ge", 0.2479, 0.2489, 0.0792], ["Si", 0.9996, 0.5077, 0.0799], ["Ge", 0.2518, 0.7448, 0.0793], ["Si", 0.4965, 0.0063, 0.0817], ["Ge", 0.754, 0.2441, 0.0817], ["Si", 0.504, 0.4996, 0.0795], ["Ge", 0.7449, 0.752, 0.0787], ["Si", 0.1215, 0.3814, 0.041], ["Ge", 0.3788, 0.1242, 0.0368], ["Si", 0.1329, 0.8748, 0.0387], ["Ge", 0.3854, 0.6246, 0.0351], ["Si", 0.6269, 0.3668, 0.0431], ["Ge", 0.8836, 0.1242, 0.0383], ["Si", 0.6133, 0.8855, 0.0416], ["Ge", 0.8828, 0.6372, 0.0359], ["Si", 0.9857, 0.2788, 0.0], ["Ge", 0.2579, 0.988, 0.9928], ["Si", 0.0368, 0.7422, 0.9929], ["Ge", 0.2349, 0.5049, 0.9935], ["Si", 0.5304, 0.2362, 0.9986], ["Ge", 0.7237, 0.0212, 0.9995], ["Si", 0.4829, 0.7862, 0.9973], ["Ge", 0.7686, 0.4735, 0.0024], ["La", 0.9798, 0.0141, 0.949], ["La", 0.3492, 0.9277, 0.7609], ["O", 0.6274, 0.5992, 0.5207], ["O", 0.7157, 0.3544, 0.507], ["La", 0.2897, 0.2461, 0.9436], ["La", 0.0144, 0.4539, 0.5775], ["O", 0.5965, 0.1555, 0.5665], ["N", 0.5204, 0.834, 0.5303], ["O", 0.5589, 0.7416, 0.9592], ["La", 0.4433, 0.2722, 0.6585], ["O", 0.1918, 0.0815, 0.7889], ["La", 0.5042, 0.783, 0.8388], ["O", 0.1334, 0.8911, 0.5047], ["O", 0.0675, 0.234, 0.9622], ["N", 0.4304, 0.3655, 0.5147], ["O", 0.2038, 0.5299, 0.5529], ["O", 0.9105, 0.1426, 0.6231], ["N", 0.2483, 0.4592, 0.9407], ["La", 0.2434, 0.0255, 0.4677], ["O", 0.6999, 0.5187, 0.9553], ["La", 0.7759, 0.6806, 0.7512], ["O", 0.9838, 0.2814, 0.5373], ["O", 0.6661, 0.2415, 0.783], ["O", 0.0433, 0.9778, 0.6762], ["O", 0.4056, 0.4481, 0.6862], ["O", 0.847, 0.4866, 0.7194], ["O", 0.8833, 0.344, 0.8855], ["O", 0.1556, 0.8396, 0.745], ["O", 0.4995, 0.0015, 0.8054], ["La", 0.9168, 0.8304, 0.8522], ["O", 0.1729, 0.5104, 0.7453], ["O", 0.7388, 0.8403, 0.7082], ["N", 0.3315, 0.8294, 0.6077], ["O", 0.3156, 0.1433, 0.6182], ["N", 0.0061, 0.0391, 0.8824], ["La", 0.6904, 0.3072, 0.9237], ["N", 0.7907, 0.9703, 0.5302], ["N", 0.1937, 0.2563, 0.4605], ["O", 0.5405, 0.4032, 0.8847], ["N", 0.2982, 0.1815, 0.7132], ["La", 0.217, 0.849, 0.6665], ["O", 0.5767, 0.5251, 0.4387], ["La", 0.5218, 0.7195, 0.4701], ["La", 0.0298, 0.0035, 0.7515], ["O", 0.6666, 0.7893, 0.793], ["O", 0.3198, 0.2232, 0.8764], ["La", 0.695, 0.7567, 0.5635], ["O", 0.9617, 0.2958, 0.796], ["La", 0.8744, 0.157, 0.8464], ["La", 0.294, 0.8152, 0.5404], ["O", 0.3075, 0.6868, 0.4655], ["La", 0.9322, 0.4823, 0.8334], ["La", 0.2049, 0.0258, 0.8556], ["La", 0.9836, 0.2423, 0.471], ["N", 0.3501, 0.0475, 0.5284], ["O", 0.8737, 0.6767, 0.5267], ["La", 0.5744, 0.7706, 0.6681], ["N", 0.4762, 0.3265, 0.9631], ["N", 0.3826, 0.3969, 0.4245], ["O", 0.6981, 0.8207, 0.8854], ["N", 0.1398, 0.8153, 0.8544], ["La", 0.2612, 0.4762, 0.4846], ["O", 0.431, 0.3759, 0.6017], ["O", 0.0261, 0.0414, 0.4462], ["La", 0.8462, 0.2789, 0.7386], ["La", 0.3397, 0.4455, 0.8559], ["N", 0.1445, 0.3902, 0.6272], ["La", 0.3008, 0.5379, 0.6167], ["La", 0.6964, 0.9849, 0.7685], ["N", 0.0028, 0.8022, 0.9495], ["O", 0.7349, 0.7374, 0.4521], ["La", 0.7861, 0.7268, 0.9399], ["O", 0.6044, 0.5969, 0.7162], ["N", 0.9094, 0.4089, 0.4301], ["La", 0.3074, 0.2415, 0.5552], ["La", 0.5081, 0.1977, 0.8335], ["O", 0.0492, 0.2788, 0.7106], ["La", 0.4833, 0.5313, 0.9398], ["La", 0.5707, 0.0222, 0.5082], ["La", 0.0081, 0.4608, 0.9295], ["O", 0.8798, 0.889, 0.4194], ["N", 0.3002, 0.0851, 0.7003], ["La", 0.3508, 0.6118, 0.7263], ["O", 0.3978, 0.8159, 0.7025], ["N", 0.7741, 0.9416, 0.9557], ["La", 0.0528, 0.4897, 0.6855], ["O", 0.2061, 0.6389, 0.6703], ["N", 0.1087, 0.5775, 0.4333], ["La", 0.8098, 0.1513, 0.563], ["O", 0.9304, 0.6692, 0.8017], ["O", 0.3696, 0.8639, 0.978], ["N", 0.878, 0.9816, 0.8012], ["N", 0.8794, 0.371, 0.9792], ["La", 0.7913, 0.5434, 0.4811], ["O", 0.1189, 0.6206, 0.9816], ["O", 0.6253, 0.6255, 0.619], ["La", 0.5822, 0.421, 0.5558], ["La", 0.1058, 0.1818, 0.65], ["La", 0.1817, 0.3171, 0.7723], ["La", 0.9266, 0.8577, 0.4931], ["La", 0.5937, 0.9749, 0.918], ["O", 0.8345, 0.0798, 0.7206], ["La", 0.245, 0.7675, 0.911], ["O", 0.9162, 0.6056, 0.8913], ["O", 0.5791, 0.0997, 0.4397], ["O", 0.6529, 0.9101, 0.6243], ["La", 0.7169, 0.4865, 0.6623], ["La", 0.5544, 0.3063, 0.4622], ["O", 0.6367, 0.3075, 0.6906], ["La", 0.8358, 0.9851, 0.6621], ["O", 0.3917, 0.6378, 0.884], ["O", 0.1396, 0.4778, 0.8329], ["N", 0.367, 0.7331, 0.7881], ["O", 0.4362, 0.9194, 0.4439], ["La", 0.5516, 0.3897, 0.7498], ["N", 0.6239, 0.1351, 0.9753], ["O", 0.383, 0.9113, 0.8862], ["N", 0.3984, 0.3564, 0.7938], ["La", 0.4612, 0.9954, 0.5981], ["O", 0.9002, 0.5024, 0.6324], ["O", 0.6669, 0.1414, 0.8791], ["La", 0.1574, 0.6888, 0.7987]]}, "structure_after_r2scan": {"lattice_angstrom": [[11.106, 0.0, 0.0], [0.0, 11.106, 0.0], [0.0, 0.0, 34.309]], "sites_fractional": [["Si", 0.9723, 0.9839, 0.403], ["Ge", 0.2585, 0.2808, 0.4083], ["Si", 0.0015, 0.4933, 0.4037], ["Ge", 0.2114, 0.6898, 0.4151], ["Si", 0.4982, 0.0032, 0.4084], ["Ge", 0.7754, 0.2874, 0.4132], ["Si", 0.485, 0.478, 0.4004], ["Ge", 0.7646, 0.77, 0.4014], ["Si", 0.1207, 0.375, 0.3623], ["Ge", 0.3708, 0.1254, 0.3678], ["Si", 0.1198, 0.8659, 0.37], ["Ge", 0.3737, 0.6294, 0.3667], ["Si", 0.6286, 0.3694, 0.3636], ["Ge", 0.875, 0.1389, 0.3662], ["Si", 0.6178, 0.8835, 0.365], ["Ge", 0.8796, 0.6218, 0.364], ["Si", 0.0039, 0.2482, 0.323], ["Ge", 0.2439, 0.9956, 0.3266], ["Si", 0.0031, 0.7493, 0.3245], ["Ge", 0.2485, 0.5013, 0.3237], ["Si", 0.5022, 0.2455, 0.3248], ["Ge", 0.7487, 0.0062, 0.3247], ["Si", 0.5007, 0.7521, 0.3248], ["Ge", 0.7453, 0.5011, 0.3235], ["Si", 0.1223, 0.125, 0.2833], ["Ge", 0.3778, 0.375, 0.2833], ["Si", 0.1223, 0.625, 0.2833], ["Ge", 0.3778, 0.875, 0.2833], ["Si", 0.6223, 0.125, 0.2833], ["Ge", 0.8778, 0.375, 0.2833], ["Si", 0.6223, 0.625, 0.2833], ["Ge", 0.8778, 0.875, 0.2833], ["Si", 0.0027, 0.0, 0.2428], ["Ge", 0.2472, 0.25, 0.2428], ["Si", 0.0027, 0.5, 0.2428], ["Ge", 0.2472, 0.75, 0.2428], ["Si", 0.5027, 0.0, 0.2428], ["Ge", 0.7472, 0.25, 0.2428], ["Si", 0.5027, 0.5, 0.2428], ["Ge", 0.7472, 0.75, 0.2428], ["Si", 0.1223, 0.375, 0.2023], ["Ge", 0.3778, 0.125, 0.2023], ["Si", 0.1223, 0.875, 0.2023], ["Ge", 0.3778, 0.625, 0.2023], ["Si", 0.6223, 0.375, 0.2023], ["Ge", 0.8778, 0.125, 0.2023], ["Si", 0.6223, 0.875, 0.2023], ["Ge", 0.8778, 0.625, 0.2023], ["Si", 0.0027, 0.25, 0.1619], ["Ge", 0.2472, 0.0, 0.1619], ["Si", 0.0027, 0.75, 0.1619], ["Ge", 0.2472, 0.5, 0.1619], ["Si", 0.5027, 0.25, 0.1619], ["Ge", 0.7472, 0.0, 0.1619], ["Si", 0.5027, 0.75, 0.1619], ["Ge", 0.7472, 0.5, 0.1619], ["Si", 0.1223, 0.125, 0.1214], ["Ge", 0.3778, 0.375, 0.1214], ["Si", 0.1223, 0.625, 0.1214], ["Ge", 0.3778, 0.875, 0.1214], ["Si", 0.6223, 0.125, 0.1214], ["Ge", 0.8778, 0.375, 0.1214], ["Si", 0.6223, 0.625, 0.1214], ["Ge", 0.8778, 0.875, 0.1214], ["Si", 0.0057, 0.9963, 0.0794], ["Ge", 0.2468, 0.2492, 0.0795], ["Si", 0.9984, 0.5074, 0.0799], ["Ge", 0.2513, 0.7443, 0.0796], ["Si", 0.496, 0.006, 0.0817], ["Ge", 0.7529, 0.2444, 0.0817], ["Si", 0.5032, 0.4992, 0.0794], ["Ge", 0.745, 0.7512, 0.079], ["Si", 0.1172, 0.378, 0.041], ["Ge", 0.3754, 0.1234, 0.0372], ["Si", 0.13, 0.8708, 0.039], ["Ge", 0.3812, 0.6215, 0.0348], ["Si", 0.623, 0.3641, 0.0427], ["Ge", 0.8793, 0.1201, 0.0385], ["Si", 0.6138, 0.8835, 0.042], ["Ge", 0.879, 0.6341, 0.0353], ["Si", 0.9814, 0.2726, 0.0007], ["Ge", 0.2568, 0.983, 0.9933], ["Si", 0.031, 0.74, 0.9934], ["Ge", 0.2266, 0.5043, 0.9934], ["Si", 0.5253, 0.2348, 0.9983], ["Ge", 0.7184, 0.0187, 0.9986], ["Si", 0.4825, 0.7823, 0.9985], ["Ge", 0.7651, 0.4686, 0.0019], ["La", 0.9672, 0.0121, 0.9462], ["La", 0.3358, 0.9235, 0.7576], ["O", 0.6118, 0.5887, 0.5199], ["O", 0.7349, 0.3484, 0.5178], ["La", 0.285, 0.2423, 0.9441], ["La", 0.9976, 0.4809, 0.5719], ["O", 0.5792, 0.1563, 0.5597], ["N", 0.5003, 0.8234, 0.527], ["O", 0.5561, 0.736, 0.9602], ["La", 0.415, 0.2599, 0.6618], ["O", 0.1847, 0.0715, 0.7871], ["La", 0.4912, 0.7787, 0.8358], ["O", 0.1171, 0.8847, 0.5042], ["O", 0.0622, 0.2232, 0.9634], ["N", 0.406, 0.3746, 0.5149], ["O", 0.1917, 0.5803, 0.5502], ["O", 0.8855, 0.149, 0.6171], ["N", 0.2422, 0.456, 0.9412], ["La", 0.2337, 0.0109, 0.4647], ["O", 0.6972, 0.5143, 0.9551], ["La", 0.7625, 0.6807, 0.747], ["O", 0.0469, 0.3102, 0.5316], ["O", 0.6534, 0.2258, 0.7824], ["O", 0.03, 0.9862, 0.6699], ["O", 0.3817, 0.4092, 0.7047], ["O", 0.8258, 0.4907, 0.7148], ["O", 0.8749, 0.3358, 0.8837], ["O", 0.1359, 0.8357, 0.741], ["O", 0.4906, 0.9906, 0.802], ["La", 0.8991, 0.83, 0.8473], ["O", 0.1533, 0.5166, 0.742], ["O", 0.7263, 0.8422, 0.7039], ["N", 0.3179, 0.8305, 0.6048], ["O", 0.2808, 0.1512, 0.6118], ["N", 0.9851, 0.0329, 0.879], ["La", 0.6798, 0.3014, 0.9222], ["N", 0.7711, 0.9669, 0.526], ["N", 0.1943, 0.2424, 0.4574], ["O", 0.5338, 0.4037, 0.8849], ["N", 0.2462, 0.1614, 0.7037], ["La", 0.2036, 0.8529, 0.6638], ["O", 0.5706, 0.5124, 0.4391], ["La", 0.5108, 0.7086, 0.4683], ["La", 0.0232, 0.0087, 0.7464], ["O", 0.6568, 0.7829, 0.7909], ["O", 0.3087, 0.217, 0.8773], ["La", 0.6725, 0.7509, 0.5619], ["O", 0.9518, 0.2917, 0.7913], ["La", 0.8584, 0.1538, 0.8425], ["La", 0.2707, 0.7936, 0.5388], ["O", 0.2955, 0.6862, 0.463], ["La", 0.9258, 0.4761, 0.8324], ["La", 0.1859, 0.0221, 0.8532], ["La", 0.988, 0.2396, 0.4704], ["N", 0.3353, 0.0504, 0.5241], ["O", 0.8656, 0.664, 0.5266], ["La", 0.5579, 0.7783, 0.6642], ["N", 0.4725, 0.3241, 0.9622], ["N", 0.3736, 0.3955, 0.4235], ["O", 0.6866, 0.8149, 0.8843], ["N", 0.1256, 0.8104, 0.8513], ["La", 0.2394, 0.4774, 0.4827], ["O", 0.4356, 0.3887, 0.6106], ["O", 0.0179, 0.0367, 0.4452], ["La", 0.8296, 0.2819, 0.7345], ["La", 0.3262, 0.4351, 0.8552], ["N", 0.1271, 0.4113, 0.6215], ["La", 0.2889, 0.545, 0.6112], ["La", 0.686, 0.9846, 0.7645], ["N", 0.9935, 0.8004, 0.9503], ["O", 0.7271, 0.7299, 0.451], ["La", 0.7815, 0.7228, 0.9382], ["O", 0.5851, 0.5999, 0.7097], ["N", 0.9066, 0.4033, 0.4311], ["La", 0.2652, 0.2351, 0.5478], ["La", 0.4926, 0.1802, 0.8326], ["O", 0.0219, 0.298, 0.7015], ["La", 0.4763, 0.5296, 0.9381], ["La", 0.5549, 0.0099, 0.5043], ["La", 0.9999, 0.453, 0.9292], ["O", 0.8726, 0.8837, 0.4185], ["N", 0.293, 0.0638, 0.6982], ["La", 0.3401, 0.6121, 0.7224], ["O", 0.3826, 0.8142, 0.6992], ["N", 0.7651, 0.9388, 0.9542], ["La", 0.0328, 0.5011, 0.6804], ["O", 0.2011, 0.6391, 0.6662], ["N", 0.102, 0.575, 0.4312], ["La", 0.7827, 0.1528, 0.5572], ["O", 0.9137, 0.6612, 0.7988], ["O", 0.3757, 0.8672, 0.9792], ["N", 0.868, 0.9791, 0.796], ["N", 0.8752, 0.364, 0.9795], ["La", 0.7777, 0.5293, 0.4819], ["O", 0.1139, 0.6203, 0.9812], ["O", 0.6029, 0.6285, 0.6166], ["La", 0.5623, 0.4122, 0.5567], ["La", 0.0789, 0.1967, 0.6434], ["La", 0.1747, 0.3248, 0.7653], ["La", 0.9118, 0.8488, 0.4923], ["La", 0.5821, 0.9652, 0.9185], ["O", 0.8212, 0.0834, 0.7158], ["La", 0.2309, 0.762, 0.9068], ["O", 0.9133, 0.5961, 0.891], ["O", 0.5637, 0.1007, 0.4373], ["O", 0.6373, 0.9128, 0.6191], ["La", 0.6918, 0.4832, 0.6591], ["La", 0.5266, 0.2999, 0.4631], ["O", 0.6188, 0.306, 0.6913], ["La", 0.8206, 0.9895, 0.6574], ["O", 0.3799, 0.632, 0.8814], ["O", 0.1324, 0.4726, 0.8281], ["N", 0.3536, 0.7251, 0.784], ["O", 0.4309, 0.9134, 0.44], ["La", 0.536, 0.3859, 0.7511], ["N", 0.6179, 0.1326, 0.9755], ["O", 0.3741, 0.9068, 0.883], ["N", 0.3831, 0.3407, 0.7946], ["La", 0.4327, 0.0019, 0.5936], ["O", 0.8772, 0.5112, 0.6276], ["O", 0.6526, 0.135, 0.8778], ["La", 0.1414, 0.685, 0.7946]]}, "definitions": "The barrier for holes is the channel's valence edge less the insulator's, and that for electrons is the insulator's conduction edge less the channel's. By our own rule, the glass's valence edge passes over one filled level for every 20 anions, which in oxides usually puts it 0.2 to 0.7 eV under the highest, and with nitrogen can put it further. Its conduction edge passes over up to as many empty levels that are spread over fewer than ten atoms.", "notes_on_the_results": {"why_null": "Most of this design's stacks have no gap, so charge can cross their interfaces and pin the line-up. The mean barriers are left null, as are those of each stack with no gap."}, "run_times": ["r²SCAN and HSE06 on the channel's crystal in our DFT code (8 atoms): 40 s on 16 vCPUs (AMD EPYC).", "melt, quench and vibrations of the glass with PET-MAD, 6 runs (92 atoms): 809 to 1,671 s each on 4 vCPUs (AMD EPYC, Intel Xeon).", "r²SCAN relaxation of the glass in our DFT code, 6 runs (92 atoms): 412 to 1,314 s each on 16 vCPUs (AMD EPYC).", "levels of the glass in our DFT code, once with HSE06 and twice with dielectric-dependent PBE0, 6 runs (92 atoms): 327 to 481 s each on 16 vCPUs (AMD EPYC).", "melt and quench of the insulator on the channel with PET-MAD, 10 runs (210 atoms): 487 to 1,163 s each on 16 vCPUs (AMD EPYC, Intel Xeon).", "r²SCAN relaxation of the stack in our DFT code, 10 runs (210 atoms): 398 to 913 s each on 16 vCPUs (AMD EPYC, Intel Xeon)."]}